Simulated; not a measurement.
{"formula": "BaCa4Zn5", "space_group": "P4/mmm", "property": "Bader charges", "method": {"name": "r²SCAN, with Bader's analysis of the density", "program": "our DFT code", "known_error": "In our tests on over 100 crystals, our DFT code's and VASP's mean charges of an element differed by 0.01 e in the median, and by about 0.3 e at most, in perchlorates, where our DFT code's match a calculation with all the electrons."}, "notes": ["Sites are numbered by element in the order of the structure's list, and are given only where an element's atoms differ by 0.05 e or more.", "A Bader charge is not an oxidation state: in a salt it's usually smaller, and in an alloy it also counts how the atoms share the space.", "Our own script averages the atoms' charges, and gives any maximum of the density on a bond between two like atoms of a non-metal or metalloid to those atoms.", "Electrons between the atoms, as in an electride, count as an atom's unless the density has a maximum there."], "values": {"mean_charges_e": {"Ba": 0.99, "Ca": 1.29, "Zn": -1.23}, "charges_of_unlike_sites_e": {"Zn1": -1.29, "Zn2": -1.14, "Zn3": -1.29}, "mean_basin_volumes_Å3": {"Ba": 29.4, "Ca": 15.6, "Zn": 33.7}}, "structure": {"cell": {"a": 3.729, "c": 18.72}, "sites": [["Ba", "1a", 0, 0, 0], ["Ca", "2g", 0, 0, 0.2116], ["Ca", "2g", 0, 0, 0.4038], ["Zn", "1d", 0.5, 0.5, 0.5], ["Zn", "2h", 0.5, 0.5, 0.1225], ["Zn", "2h", 0.5, 0.5, 0.3063]], "relaxed_in": "r²SCAN", "starting_structure": "a calculated one from the Alexandria database"}, "ground_state": {"method": "r²SCAN", "program": "our DFT code", "energy_above_hull_meV_per_atom": 43, "magnetic_order": "none"}, "run_times": {"this_property": ["Our DFT code, r²SCAN single point with Bader charges (10 atoms, 507 k-points): 27 s on 4 vCPUs (AMD EPYC)."]}}